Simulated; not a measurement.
{"formula": "BaCu2SnSe4", "space_group": "Ama2", "property": "band gap under pressure", "method": {"name": "r²SCAN+rVV10, from cells of slightly less and more volume with the shape and atoms relaxed, at 0 K", "program": "dft", "known_error": "In our tests of r²SCAN on nine mostly stiff crystals without moments, the gap's dE/d ln V was on average 1.0 eV from the measured one and its dE/dP 7 meV per GPa, though a soft crystal's error per GPa can be many times that."}, "notes": ["The slopes leave out spin–orbit coupling, which can change them.", "The remaining notes are on the crystal's structure and ground state.", "r²SCAN+rVV10 puts Cu's and Ag's filled d levels too high, so such a compound's gap is typically 0.6 to 1.1 eV too narrow, and can close."], "structure": {"cell": {"a": 11.031, "b": 11.232, "c": 6.745}, "sites": [["Ba", "4a", 0, 0, 0], ["Cu", "8c", 0.1297, 0.2201, 0.404], ["Sn", "4b", 0.25, 0.3514, 0.9044], ["Se", "4b", 0.25, 0.062, 0.253], ["Se", "4b", 0.25, 0.3901, 0.2763], ["Se", "8c", 0.0693, 0.2443, 0.7461]], "relaxed_in": "r²SCAN+rVV10", "starting_structure": "a measured one from the Crystallography Open Database"}, "values": {"gap_slope_with_pressure_meV_per_GPa": 51.9, "gap_slope_with_log_volume_eV": -2.23, "least_direct_gap_slope_with_log_volume_eV": -1.74, "hydrostatic_bulk_modulus_GPa": 43.0}, "ground_state": {"method": "r²SCAN+rVV10", "program": "dft", "energy_above_hull_meV_per_atom": 4, "band_gap_eV": 0.78, "band_gap_with_spin_orbit_eV": 0.78, "magnetic_order": "none"}, "notes_on_the_results": {"notes": ["With 2% less and more volume (steps of 0.02 in ln V), and the shape and atoms relaxed, the pressure changes by +0.90 and −0.82 GPa, which is a bulk modulus of 43.0 GPa. Each 1% of volume changes a by 0.22%, b by 0.49% and c by 0.29%.", "The r²SCAN+rVV10 gap changes by +45 meV when squeezed and by −44 meV when stretched, so dE/d ln V is −2.23 eV and dE/dP is 51.9 meV per GPa.", "The least direct gap changes by +34 meV when squeezed and by −35 meV when stretched, so its dE/d ln V is −1.74 eV and its dE/dP is 40.4 meV per GPa."]}, "run_times": {"this_property": ["r²SCAN+rVV10 relaxation in a fixed cell, 6 runs (16 atoms, 108 k-points): from 23 s (1 step) to 57 s (5 steps) on 16 vCPUs (AMD EPYC), summing to 3.8 min.", "r²SCAN+rVV10 single point with band energies, 3 runs (16 atoms, bands at 23 k-points): from 18 s to 21 s (both of those: 75 k-points) on 16 vCPUs (AMD EPYC), summing to 57 s.", "Together these used 76 vCPU-minutes."]}}